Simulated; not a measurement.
{"formula": "BaLa2Cr2O7", "space_group": "I4/mmm", "property": "band gap", "method": {"name": "HSE06, without phonons or spin–orbit coupling", "program": "dft", "known_error": "In our tests on 44 magnetic insulators of 3d metals, HSE06 missed the measured gap, mostly an edge of absorption, by 0.7 eV on average, and was usually too wide."}, "notes": ["Whether the gap is direct is judged in the zone of the magnetic cell, which is twice as large as the crystal's primitive cell and folds its bands.", "Excitations within a partly filled d shell can absorb light far below this gap.", "The remaining notes are on the crystal's structure and ground state.", "r²SCAN+U can choose the wrong magnetic order, or give one to a crystal that really has none."], "values": {"band_gap_eV": 3.71, "gap_type": "indirect, but nearly direct", "least_direct_gap_eV": 3.73, "sizes_of_the_largest_moments_within_atomic_spheres_μB": {"Cr": 2.4}}, "structure": {"cell": {"a": 3.938, "c": 20.298}, "sites": [["Ba", "2a", 0, 0, 0], ["La", "4e", 0, 0, 0.1809], ["Cr", "4e", 0, 0, 0.4019], ["O", "2b", 0, 0, 0.5], ["O", "4e", 0, 0, 0.298], ["O", "8g", 0, 0.5, 0.1053]], "relaxed_in": "r²SCAN+U (U = 1 eV on Cr)", "starting_structure": "a guess, made by putting other elements into another crystal's structure, and relaxing or resizing it with learned potentials"}, "ground_state": {"method": "r²SCAN+U", "program": "dft", "energy_above_hull_meV_per_atom": 0, "band_gap_eV": 2.43, "magnetic_order": "antiferromagnetic"}, "run_times": {"this_property": ["HSE06 single point (24 atoms, 36 k-points, spin-polarised): 3.7 min on 16 vCPUs (Intel Xeon)."]}}